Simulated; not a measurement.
{"step": "AlH(CH2CHCH2)* → Al(CH2CHCH2)* + H*", "face": "NiAl(100)", "about": "Part of a network of reactions for the thermal atomic layer deposition of NiAl on itself. The slab was cut from the crystal at rev-vdW-DF2's lattice (a = 2.881 Å), and is 8.6 Å thick, with its lowest 57% of atoms held and Al outermost. In rev-vdW-DF2 its surface energy is 26% above that of the lowest face that was tried, (110), at chemical potentials midway between those of the film's equilibria with its two neighbouring solids. In rev-vdW-DF2's tests of this slab with Cl, CO and an adatom, a finer k-mesh than the energies' moved an energy of adsorption by up to 0.02 eV (1.4%), a wider cell (where the site was the same) by 0.007 eV (0.4%), and more held layers by 0.03 eV (1.9%), where the percentages are of those energies' mean size.", "method": "Plane-wave PAW DFT in our DFT code. rev-vdW-DF2 made the structures and vibrations, from starts that learned potentials proposed, and r²SCAN+rVV10, optB88-vdW and RPBE are single points on those structures. optB88-vdW is close kin to rev-vdW-DF2, so their agreement shows little, and RPBE has no dispersion, so it binds large fragments too weakly. A star marks what is adsorbed. Each fragment is alone in its cell on a clean face, where a film that grows is crowded and rough. Energies are electronic, with no zero-point energy unless they say so. The slab is Al48Ni36, with its lowest 48 atoms held, in a cell of 1.00 nm² by 25 Å, with a dipole correction. Its k-mesh is 2×2 shifted for structures and 3×3 shifted for energies, which are extrapolated from a Gaussian smearing of 0.2 eV. Each energy had a search for lower electronic states. rev-vdW-DF2's also tested for a magnet, and the other methods have spin only where it found one. Wavenumbers are with the slab held still, so by the reduced mass the stretch of a bond to one of its atoms is too low, by up to about half where that atom is much the lighter. Reactants and products are each at their lowest found, and apart, from runs that aren't among those timed here. Atoms count as bonded within 1.22 times the sum of their covalent radii plus 0.1 Å, and hollows of different stacking aren't told apart.", "search": "The learned potential PET-MAD began 18 scans and 40 guesses with the bonds half made, and refined the lowest, which it also tried at 24 other places. Another learned potential climbed from 32 copies of the lowest tops. DFT tried 2 of the lowest paths, and a lower one may exist. Moves between sites and conformers are taken to be faster than the step. One calculator jumped between all these structures, which is the likely cause of any warning on its trajectory's energy.", "known_errors": ["Against 15 barriers of small molecules on Ru, Rh, Ir and NiAl, derived from measurements (three are those of functionals that match molecular beams, one of them RPBE), the mean absolute error was 0.41 eV (46% of the mean size) in rev-vdW-DF2, 0.50 (55%) in r²SCAN+rVV10, 0.35 (39%) in optB88-vdW and 0.16 (18%) in RPBE. On average rev-vdW-DF2 put the 7 from the gas 0.56 eV (77%) too low, the 5 splittings on the surface 0.29 eV (31%) too low and the 3 recombinations 0.28 eV (22%) too high. In rev-vdW-DF2, 29 differences between them of over 0.2 eV (0.87 on average) were 58% off, and 86% had the right sign. So rev-vdW-DF2 missed our pass mark (0.2 eV and 25%, with differences under 50% off and 85% right in sign). RPBE met it. Trends between faces are barely tested. No measured case had a halogen, a precursor or a large ligand, or was on Mo or a silicide.", "In all 26 whole reactions that were checked against tabulated enthalpies (of metal halides, carbonyls and RuO₄), all four methods put the way from the gaseous precursor to the film too far uphill, by a mean 1.6 to 1.9 eV a molecule (47% to 57% of the mean size). Their spread doesn't show this error, and how it's shared among the steps is unknown.", "A random 162 steps were searched again on PET-MAD alone, about three times as hard and from another seed. In rev-vdW-DF2 its top was over 0.1 eV lower (about 14% of a typical barrier) in 24, and that much higher in 11. Only 10 of the lower ones were converged saddles that lead to the products, and those were at most 0.5 eV lower.", "As a test of the program alone, VASP made r²SCAN+rVV10 single points on the same structures for 1099 steps of smaller fragments without spin. Its barriers differed from our DFT code's by a mean 0.004 eV (0.6% of their mean size), and by at most 0.03."], "outcome": "The top is a saddle that was converged on DFT's forces, with a negative curvature along its mode. DFT relaxations from its two sides gave the structures before and after it. Those could stop at 0.05 eV/Å, so either may be a shelf and no true minimum.", "top_above_the_reactants_eV": {"rev-vdW-DF2": 0.43, "r²SCAN+rVV10": 0.47, "optB88-vdW": 0.47, "RPBE": 0.27, "range": "0.20 eV, 49% of their mean size (0.04 eV without RPBE)"}, "reaction_energy_eV": {"rev-vdW-DF2": -0.14, "r²SCAN+rVV10": -0.19, "optB88-vdW": -0.11, "RPBE": -0.12, "range": "0.08 eV, 57% of their mean size (0.08 eV without RPBE)", "signs": "agree"}, "rates": {"about": "By transition-state theory, at kT/h over the highest in free energy of the top and the two sides, with no tunnelling, diffusion or count of equivalent paths. Where two fragments meet, a constant is per site, and is to be multiplied by both coverages. The adsorbate's atoms vibrate harmonically on a rigid slab, with imaginary modes and those under 50 cm⁻¹ raised to that, which understates the entropy of what is loosely bound.", "°C": [200, 300, 400], "forward": {"rev-vdW-DF2_zero_point_change_to_the_top_eV": -0.07, "rev-vdW-DF2_prefactor_over_the_top_at_300_°C_per_s": "2.5e+13", "log10_rate_constant_per_s": {"rev-vdW-DF2": [9.4, 10.2, 10.7], "r²SCAN+rVV10": [9.1, 9.9, 10.5], "optB88-vdW": [9.0, 9.8, 10.4], "RPBE": [11.1, 11.6, 11.9], "range": [2.1, 1.8, 1.5], "range_without_RPBE": [0.4, 0.4, 0.3]}}, "backward": {"rev-vdW-DF2_zero_point_change_to_the_top_eV": -0.02, "rev-vdW-DF2_prefactor_over_the_top_at_300_°C_per_s": "1.8e+13", "log10_rate_constant_per_s": {"rev-vdW-DF2": [7.3, 8.4, 9.2], "r²SCAN+rVV10": [6.5, 7.7, 8.5], "optB88-vdW": [7.2, 8.3, 9.1], "RPBE": [9.2, 9.9, 10.5], "range": [2.7, 2.2, 2.0], "range_without_RPBE": [0.8, 0.7, 0.7]}}}, "in_rev-vdW-DF2": {"apart": {"AlH(CH2CHCH2)*": "Al to 3 Al; C to 1 Al (×2); H to 1 Al", "Al(CH2CHCH2)*": "Al to 4 Al; C to 1 Al (×3)", "H*": "H to 1 Al"}, "along_the_path": {"before": {"eV_against_the_top_on_the_structures_mesh": -0.37, "parting_Al1–H10_Å": 1.82, "bonded": "Al to 4 Al; C to 1 Al (×2); H to 1 Al"}, "top": {"eV_against_the_top_on_the_structures_mesh": 0.0, "parting_Al1–H10_Å": 2.94, "bonded": "Al to 4 Al; C to 1 Al (×2); H to 1 Al"}, "after": {"eV_against_the_top_on_the_structures_mesh": -0.39, "parting_Al1–H10_Å": 4.54, "bonded": "Al to 4 Al; C to 1 Al (×2); H to 1 Al"}}, "at_the_top": {"bonds_to_the_slab_Å": {"Al1–Al(s)": [2.67, 2.67, 2.73, 2.88], "C2–Al(s)": [2.04], "C5–Al(s)": [2.16], "H10–Al(s)": [1.67]}, "own_bonds_Å": {"Al1–C5": 2.38, "C2–C5": 1.54, "Al1–C7": 1.97, "C5–C7": 1.53}, "bader_charge_e": -1.81, "bader_charges_e": {"Al1": 0.88, "C2": -0.63, "C5": -0.68, "C7": -0.62}, "work_function_eV": {"clean": 4.22, "with_it": 4.24}, "largest_move_of_a_slab_atom_Å": 0.18, "wavenumbers_cm-1": "456i 101 136 140 150 218 235 314 365 524 544 585 593 609 809 901 943 987 1009 1056 1152 1227 1355 1380 1483 2837 2879 2925 2980 3048", "structure_Å": "Al1 0.00 0.00 1.89; C2 -2.86 -2.08 2.05; H3 -3.67 -2.19 2.79; H4 -2.07 -2.80 2.34; C5 -2.28 -0.65 2.12; H6 -3.10 0.09 2.13; C7 -1.33 -0.37 3.29; H8 -1.14 -1.25 3.92; H9 -1.61 0.49 3.91; H10 2.91 0.08 1.44; Al(s) -0.29 2.09 0.15; Al(s) 2.13 0.53 0.02; Al(s) -1.90 -0.25 0.04; Al(s) 0.52 -1.86 0.05; Al(s) -3.45 -2.60 0.17"}}, "run_times": ["a search for a fragment's poses with the learned potential PET-MAD (94 atoms): 423 s on 16 vCPUs (Intel Xeon).", "a search for a step's saddles with the learned potential PET-MAD (94 atoms): 490 s on 16 vCPUs (Intel Xeon).", "rev-vdW-DF2 search for a saddle and its ends in our DFT code, with the learned potential PET-MAD choosing the steps (94 atoms): 521 s on 16 vCPUs (AMD EPYC).", "rev-vdW-DF2 relaxation of a slab in our DFT code (84 atoms): 53 s on 16 vCPUs (Intel Xeon).", "rev-vdW-DF2 single point on a slab in our DFT code, with a search for lower electronic states, 3 runs (84 to 94 atoms): 25 to 516 s each on 16 vCPUs (AMD EPYC, Intel Xeon).", "r²SCAN+rVV10 single point on a slab in our DFT code, with a search for lower electronic states, 2 runs (84 to 94 atoms): 162 to 214 s each on 16 vCPUs (AMD EPYC, Intel Xeon).", "optB88-vdW single point on a slab in our DFT code, with a search for lower electronic states, 2 runs (84 to 94 atoms): 37 to 65 s each on 16 vCPUs (AMD EPYC).", "RPBE single point on a slab in our DFT code, with a search for lower electronic states, 2 runs (84 to 94 atoms): 30 to 58 s each on 16 vCPUs (AMD EPYC, Intel Xeon).", "searches for saddles and their ends with a learned potential, and not DFT (94 atoms): 7 s on one shared H100.", "rev-vdW-DF2 force constants of an adsorbate by finite differences in our DFT code, 2 runs (94 atoms): 373 to 693 s each on 16 vCPUs (AMD EPYC, Intel Xeon)."]}